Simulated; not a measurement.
{"formula": "EuNi2Sb2", "space_group": "I4/mmm", "property": "band gap", "method": {"name": "HSE06, without phonons or spin–orbit coupling", "program": "dft", "known_error": "In our tests HSE06 closed several narrow gaps, of up to 0.3 eV, and an optical one of 0.75 eV. A zero can also be false where the real crystal has a lower symmetry."}, "notes": ["The run keeps the crystal's symmetry, so it could miss a gap that needs orbitals or charges to order.", "The remaining notes are on the crystal's structure and ground state.", "A real form can lie above another if it is made at high pressure or temperature. DFT can also misrank two forms, as r²SCAN puts rutile above anatase, and hcp Co above bcc.", "r²SCAN puts Eu's filled 4f levels too high, which narrows the gap of a compound of divalent Eu or closes it, and its volume can be 5% too small.", "r²SCAN can choose the wrong magnetic order in a metal."], "caution": "The crystal's structure or ground state is in some doubt; see the notes after the results.", "values": {"band_gap_eV": 0.0}, "structure": {"cell": {"a": 4.378, "c": 10.713}, "sites": [["Eu", "2a", 0, 0, 0], ["Ni", "4d", 0, 0.5, 0.25], ["Sb", "4e", 0, 0, 0.3621]], "relaxed_in": "r²SCAN", "starting_structure": "a calculated one from the Materials Project"}, "ground_state": {"method": "r²SCAN", "program": "dft", "energy_above_hull_meV_per_atom": 24, "band_gap_eV": 0.0, "band_gap_with_spin_orbit_eV": 0.0, "magnetic_order": "antiferromagnetic"}, "notes_on_the_results": {"notes": ["The remaining notes are on the crystal's structure and ground state.", "The crystal lies 24 meV per atom above another structure of this formula, one built by analogy with a form of PrNi₂Sb₂, in space group P4/nmm.", "Spin–orbit coupling takes the ground state's density of states at the Fermi level from 0.56 to 0.68 per eV per atom."]}, "run_times": {"this_property": ["HSE06 single point with band energies, 2 runs (10 atoms, 72 k-points, bands at 8 k-points, spin-polarised): 5.8 to 6.4 min each on 16 vCPUs (AMD EPYC).", "PBEsol+U single point, 2 runs (10 atoms, 16 k-points, spin-polarised): 7 to 9 s each on 4 vCPUs (AMD EPYC).", "PBEsol+U search for the lowest filling of the orbitals (10 atoms, 16 k-points, spin-polarised, light settings): 16 s on 4 vCPUs (AMD EPYC).", "Together these used 3.3 vCPU-hours."]}}